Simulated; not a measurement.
{"formula": "Sr3Sb2O", "space_group": "Cmcm", "property": "lattice thermal conductivity", "of": {"temperature_K": 600}, "method": {"name": "the phonons' Boltzmann equation by relaxation times, with three-phonon and isotope scattering but none by electrons, and wave-like tunnelling between branches, on forces from r²SCAN+rVV10", "program": "The DFT code and phono3py 4.13, with our own scripts for the force constants", "known_error": "In our tests near 300 K, some in PBEsol, crystals that were too anharmonic for this method or had imaginary modes came out at 0.3 to 4 times the measured value."}, "notes": ["The crystal is taken as perfectly ordered, and any mixing of its elements on one kind of site, as in a solid solution, would usually lower the conductivity, and greatly if their masses differ widely.", "An element's sites are numbered in the order in which the structure lists them.", "The supercells' electrons are smeared by 0.2 eV, which weakens any anomaly that comes from the Fermi surface.", "Wavevectors q are in the reciprocal axes of the conventional cell.", "The values leave out spin–orbit coupling."], "caution": "Some of these results are doubtful; see the notes after them.", "values": {"conductivity_W_per_m_K": null}, "structure": {"cell": {"a": 3.822, "b": 25.279, "c": 7.269}, "sites": [["Sr", "4c", 0, 0.2062, 0.25], ["Sr", "8f", 0, 0.4069, 0.0012], ["Sb", "4c", 0, 0.0021, 0.25], ["Sb", "4c", 0, 0.82, 0.25], ["O", "4c", 0, 0.6487, 0.25]], "relaxed_in": "r²SCAN+rVV10", "starting_structure": "a calculated one from the Alexandria database"}, "ground_state": {"method": "r²SCAN+rVV10", "program": "dft", "energy_above_hull_meV_per_atom": 75, "magnetic_order": "none"}, "notes_on_the_results": {"notes": ["The conductivity isn't settled, since the fitted force constants give imaginary phonons, among them one of 47i cm⁻¹ at q = (1/3, 1/3, 0) (in the Brillouin zone of Cmcm), moving the atoms mostly along a, with 79% of its kinetic energy on Sb (54% on Sb2 and 25% on Sb1) and 20% on Sr (16% on Sr2). That may be the fit's error or a real instability.", "With the imaginary modes simply left out, phono3py gives 0.40 W/(m K) at 600 K, as a mean over directions, with principal values from 0.33 to 0.52. That is by relaxation times and tunnelling, and without four-phonon scattering. It may be far off, and counts as no value. In our test in DFT, five real crystals with modes of up to 110i cm⁻¹ came out at 0.3 to 1.9 times their measured conductivities.", "In r²SCAN+rVV10 the crystal has no gap, or one of under 0.1 eV. Heat that electrons carry, which is most of a good metal's, is left out, and so is their scattering of phonons. In our test, InAs, InSb and black phosphorus, whose calculated gaps are under 0.1 eV, came within 13% of their measured conductivities. Cu, TiC and θ-TaN came within 15% of the lattice's part in published calculations that have that scattering, but W was 4 times as high. Al was about 2 to 3.5 times as high as published even without it. TiN, HfN, TaC and NbC, which were checked for their high values, were 4 to 9 times as high as published lattice parts.", "In its harmonic spectrum, by frozen waves, a mode at Γ or on the zone's boundary is too soft, beside the calculation's noise, to be sure of its frequency or that it's real.", "The remaining notes are on the crystal's structure and ground state.", "Another structure of this formula, one built by analogy with a form of Ba₃Sb₂O, in space group Pbam, lies 31 meV per atom below the crystal."]}, "run_times": {"this_property": ["Drawing of randomly displaced supercells: 1 s on 4 vCPUs (AMD EPYC).", "r²SCAN+rVV10 single point, 122 runs: from 17 s (36 atoms, 18 k-points) to 4.7 min (60 atoms, 36 k-points) on 16 vCPUs, summing to 2.8 h.", "phono3py, harmonic phonons, after a fit of force constants to given forces (12 atoms, 810 q-points): 54 s on 16 vCPUs (Intel Xeon).", "phono3py, phonon Boltzmann transport by relaxation times with three-phonon scattering, after a fit of force constants to given forces (12 atoms, 810 q-points): 4.1 min on 16 vCPUs (Intel Xeon).", "Together these used 45 vCPU-hours."]}}